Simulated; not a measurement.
{"formula": "LiAgAl2Te4", "space_group": "I-4", "property": "band gap under pressure", "method": {"name": "r²SCAN+rVV10, from cells of slightly less and more volume with the shape and atoms relaxed, at 0 K", "program": "dft", "known_error": "In our tests of r²SCAN on nine mostly stiff crystals without moments, the gap's dE/d ln V was on average 1.0 eV from the measured one and its dE/dP 7 meV per GPa, though a soft crystal's error per GPa can be many times that."}, "notes": ["The slopes leave out spin–orbit coupling, which can change them.", "The remaining notes are on the crystal's structure and ground state.", "r²SCAN+rVV10 puts Cu's and Ag's filled d levels too high, so such a compound's gap is typically 0.6 to 1.1 eV too narrow, and can close.", "With spin–orbit coupling a gap in r²SCAN+rVV10 is usually too narrow, so it needn't be nearer the real one than the gap without."], "caution": "Some of these results are doubtful; see the notes after them.", "values": {"gap_slope_with_pressure_meV_per_GPa": null, "gap_slope_with_log_volume_eV": null, "least_direct_gap_slope_with_log_volume_eV": null, "hydrostatic_bulk_modulus_GPa": 39.7}, "structure": {"cell": {"a": 6.336, "c": 11.906}, "sites": [["Li", "2a", 0, 0, 0], ["Ag", "2c", 0, 0.5, 0.25], ["Al", "2b", 0, 0, 0.5], ["Al", "2d", 0, 0.5, 0.75], ["Te", "8g", 0.2316, 0.2538, 0.6228]], "relaxed_in": "r²SCAN+rVV10", "starting_structure": "a calculated one from the Open Quantum Materials Database"}, "ground_state": {"method": "r²SCAN+rVV10", "program": "dft", "energy_above_hull_meV_per_atom": 0, "band_gap_eV": 2.4, "band_gap_with_spin_orbit_eV": 2.21, "magnetic_order": "none"}, "notes_on_the_results": {"notes": ["With 2% less and more volume (steps of 0.02 in ln V), and the shape and atoms relaxed, the pressure changes by +0.83 and −0.76 GPa, which is a bulk modulus of 39.7 GPa. Each 1% of volume changes a by 0.35% and c by 0.30%.", "The r²SCAN+rVV10 gap changes by +50 meV when squeezed and by −89 meV when stretched. Those make no single slope. The squeezed side alone gives a dE/d ln V of −2.49 eV and the stretched side −4.46, and neither counts as a result.", "The least direct gap changes by +50 meV when squeezed and by −89 meV when stretched. Those make no single slope. The squeezed side alone gives a dE/d ln V of −2.49 eV and the stretched side −4.46, and neither counts as a result."]}, "run_times": {"this_property": ["r²SCAN+rVV10 relaxation in a fixed cell, 5 runs (8 atoms, 200 k-points): from 5 s (1 step) to 9 s (3 steps) on 16 vCPUs (AMD EPYC), summing to 33 s.", "r²SCAN+rVV10 single point with band energies, 3 runs (8 atoms, 36 k-points, bands at 37 k-points): 8 to 9 s each on 4 vCPUs (AMD EPYC), summing to 26 s.", "Together these used 11 vCPU-minutes."]}}